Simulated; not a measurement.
{"formula": "Tm2O3", "space_group": "Ia-3", "property": "lattice thermal conductivity", "of": {"temperature_K": 600}, "method": {"name": "the phonons' Boltzmann equation with three-phonon, four-phonon and isotope scattering, and wave-like tunnelling between branches, on forces from r²SCAN", "program": "Our DFT code, phono3py 4.13 and FourPhonon 1.3, with our own scripts for the force constants", "known_error": "In our test of r²SCAN near 300 K on 44 crystals that are bonded in three dimensions, it lay typically 13% above single crystals' measured values and 50% above polycrystals', and one in ten was off by a factor of 2."}, "notes": ["The conductivity is a mean over directions, for the perfect lattice as it is at 0 K, whether or not that survives to this temperature.", "The force constants were fitted to the forces in 36 randomly displaced supercells, with Born charges found by perturbation theory in our DFT code with r²SCAN.", "The strongest bonds set the cubic forces' share, which says little of a loosely held atom.", "The carriers' medians are weighted by the heat that each mode carries, and that of the free path needn't be the product of the other two. These medians follow whichever modes still carry the heat, so more scattering can raise them.", "Branches are counted from the lowest at each wavevector.", "The phonons' mesh has 125 wavevectors, and a listed mode's share of the heat is that of all its equivalent wavevectors together. The modes nearest Γ also stand for the longer waves that the mesh misses, so their shares, and those of the lowest frequencies, depend on the mesh.", "Tunnelling between branches is in the conductivity, and is left out of the shares of the heat and of the medians.", "The 4f levels of Tm, which scatter phonons and hold heat in a real crystal, are left out.", "An element's sites are numbered in the order in which the structure lists them.", "Wavevectors q are in the reciprocal axes of the conventional cell.", "Our tests of these vibrations against measurement had no crystal with a partly filled 4f shell in the core.", "The remaining notes are on the crystal's structure and ground state.", "Tm is calculated as trivalent, with its 4f electrons held in the core, so their moment and levels are left out. Its PAW file is pslibrary's, regenerated with an added f projector that was set by agreement with VASP.", "Tm's empty 4f level may really lie below the conduction band, and narrow the gap.", "The gap in r²SCAN is usually too narrow, unless a real 4f level lies inside it."], "caution": "The crystal's structure or ground state is in some doubt; see the notes after the results.", "values": {"conductivity_W_per_m_K": 6.9, "isotopically_pure_conductivity_W_per_m_K": 6.9, "conductivity_in_100_nm_grains_W_per_m_K": 4.3, "frequency_below_which_heat_is_carried_in_100_nm_grains_cm-1": {"50%": 62, "90%": 142}, "percent_of_heat_by_the_lowest_three_branches_in_100_nm_grains": 57, "lattice_thermal_diffusivity_mm2_per_s": 2.5, "isochoric_heat_capacity_MJ_per_m3_K": 2.79, "heat_carriers": {"median_free_path_nm": 71, "median_speed_km_per_s": 2.6, "median_lifetime_ps": 22, "percent_of_heat_capacity_that_carries_half_the_heat": 0.55}, "frequency_below_which_heat_is_carried_cm-1": {"50%": 48, "90%": 119}, "percent_of_heat_by_frequency_cm-1": {"0 to 40": 27, "40 to 60": 37, "60 to 80": 11, "80 to 100": 11, "100 to 120": 4, "120 to 140": 3, "140 to 160": 3, "over 160": 4}, "percent_of_heat_by_branch": {"1": 30, "2": 21, "3": 22, "4": 1, "5": 6, "6": 1, "7 to 120": 18}, "modes_that_carry_the_most_heat": [{"branch": 1, "at": "q = (1/5, 1/5, 0)", "equivalent_wavevectors": 12, "frequency_cm-1": 24, "speed_km_per_s": 2.5, "lifetime_ps": 110, "percent_of_heat": 14.7}, {"branch": 3, "at": "q = (1/5, 1/5, 0)", "equivalent_wavevectors": 12, "frequency_cm-1": 49, "speed_km_per_s": 5.2, "lifetime_ps": 25, "percent_of_heat": 14.6}, {"branch": 2, "at": "q = (1/5, 1/5, 0)", "equivalent_wavevectors": 12, "frequency_cm-1": 27, "speed_km_per_s": 3.0, "lifetime_ps": 42, "percent_of_heat": 8.2}, {"branch": 1, "at": "q = (2/5, 1/5, 1/5)", "equivalent_wavevectors": 24, "frequency_cm-1": 42, "speed_km_per_s": 2.6, "lifetime_ps": 28, "percent_of_heat": 6.2}, {"branch": 5, "at": "q = (2/5, 1/5, 1/5)", "equivalent_wavevectors": 24, "frequency_cm-1": 82, "speed_km_per_s": 4.1, "lifetime_ps": 9.4, "percent_of_heat": 5.1}, {"branch": 3, "at": "q = (2/5, 0, 0)", "equivalent_wavevectors": 6, "frequency_cm-1": 66, "speed_km_per_s": 5.0, "lifetime_ps": 22, "percent_of_heat": 4.8}, {"branch": 2, "at": "q = (2/5, 1/5, 1/5)", "equivalent_wavevectors": 24, "frequency_cm-1": 43, "speed_km_per_s": 2.5, "lifetime_ps": 22, "percent_of_heat": 4.5}, {"branch": 1, "at": "q = (2/5, 2/5, 0)", "equivalent_wavevectors": 12, "frequency_cm-1": 46, "speed_km_per_s": 2.3, "lifetime_ps": 30, "percent_of_heat": 2.4}], "heat_capacity_weighted_anharmonic_linewidth_percent_of_frequency": 2.8, "cubic_forces_at_classical_thermal_displacements_percent_of_harmonic": 20, "four_phonon_percent_of_heat_carrying_phonons_scattering": 5, "tunnelling_percent_of_conductivity": 13}, "structure": {"cell": {"a": 10.385}, "sites": [["Tm", "8a", 0, 0, 0], ["Tm", "24d", 0.2833, 0, 0.25], ["O", "48e", 0.0979, 0.1412, 0.6299]], "relaxed_in": "r²SCAN", "starting_structure": "a measured one from the Crystallography Open Database"}, "ground_state": {"method": "r²SCAN", "program": "our DFT code", "energy_above_hull_meV_per_atom": 0, "magnetic_order_without_4f_moments": "none"}, "notes_on_the_results": {"notes": ["The conductivity would be 4% higher without four-phonon scattering, and 1% higher in the relaxation-time approximation.", "Our own correction for the longest sound waves, which phono3py's mesh samples poorly, gives 17% of the conductivity.", "The grains' walls are taken to scatter every phonon. The conductivity in grains includes 0.91 W/(m K) of tunnelling, which was calculated again with the walls' scattering added to the modes' widths.", "Tunnelling isn't calculated again for the mean values without four-phonon scattering and with one isotope of each element, but is held at 0.91 W/(m K).", "By the fitted force constants, the lowest optical mode at Γ is 85 cm⁻¹, with 96% of its kinetic energy on Tm (70% on Tm1 and 26% on Tm2); and the lowest mode of the waves that double the cell, at N, is 56 cm⁻¹, moving the atoms mostly across the wavevector, with 90% of its kinetic energy on Tm (65% on Tm2 and 26% on Tm1). A mode can be low because its atoms are heavy, so these shares needn't show which atom is held most loosely.", "A separate calculation of its harmonic spectrum, by frozen waves, found no imaginary mode at its own wavevectors.", "The remaining notes are on the crystal's structure and ground state.", "Learned potentials relaxed some other structures of this formula and put them higher, and DFT didn't calculate them, so one may still be lower."]}, "run_times": {"this_property": ["Drawing of randomly displaced supercells: 3 s on 4 vCPUs (AMD EPYC).", "Our DFT code, r²SCAN single point, 40 runs: from 16 s (120 atoms, 4 k-points) to 64 s (200 atoms, 4 k-points) on 16 vCPUs (AMD EPYC), summing to 22 min.", "Our DFT code, r²SCAN DFPT permittivity and Born charges with their ground state (40 atoms, 3×3×3 k-mesh): 1.8 min on 16 vCPUs (AMD EPYC).", "phono3py and FourPhonon, phonon Boltzmann transport with three-phonon scattering and randomly sampled four-phonon processes, after a fit of force constants to given forces (40 atoms, 125 three-phonon q-points): 3.7 min on 16 vCPUs (AMD EPYC).", "Together these used 7.3 vCPU-hours."]}}